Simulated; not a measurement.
{"step": "MoO2I* → MoOI* + O*", "face": "Mo(110)", "about": "Part of a network of reactions for the thermal atomic layer deposition of Mo on itself. The slab was cut from the crystal at rev-vdW-DF2's lattice (a = 3.149 Å), and is 6.7 Å thick, with its lowest 50% of atoms held. In rev-vdW-DF2's tests of this slab with Cl, CO and an adatom, a finer k-mesh than the energies' moved an energy of adsorption by up to 0.03 eV (1.5%), a wider cell (where the site was the same) by 0.02 eV (0.8%), and more held layers by 0.02 eV (0.9%), where the percentages are of those energies' mean size. ", "method": "Plane-wave PAW DFT in our DFT code. rev-vdW-DF2 made the structures and vibrations, from starts that learned potentials proposed, and r²SCAN+rVV10, optB88-vdW and RPBE are single points on those structures. optB88-vdW is close kin to rev-vdW-DF2, so their agreement shows little, and RPBE has no dispersion, so it binds large fragments too weakly. A star marks what is adsorbed. Each fragment is alone in its cell on a clean face, where a film that grows is crowded and rough. Energies are electronic, with no zero-point energy unless they say so. The slab is Mo64, with its lowest 32 atoms held, in a cell of 1.12 nm² by 22.5 Å, with a dipole correction. Its k-mesh is 2×2 shifted for structures and 3×3 for energies, which are extrapolated from a Gaussian smearing of 0.2 eV. Each energy had a search for lower electronic states. rev-vdW-DF2's also tested for a magnet, and the other methods have spin only where it found one. Wavenumbers are with the slab held still, so by the reduced mass the stretch of a bond to one of its atoms is too low, by up to about half where that atom is much the lighter. Reactants and products are each at their lowest found, and apart, from runs that aren't among those timed here. Atoms count as bonded within 1.22 times the sum of their covalent radii plus 0.1 Å, and hollows of different stacking aren't told apart.", "search": "The learned potential PET-MAD began 18 scans and 40 guesses with the bonds half made, and refined the lowest, which it also tried at 24 other places. Another learned potential climbed from 32 copies of the lowest tops. DFT tried 2 of the lowest paths, and a lower one may exist. Moves between sites and conformers are taken to be faster than the step. One calculator jumped between all these structures, which is the likely cause of any warning on its trajectory's energy.", "known_errors": ["Against 15 barriers of small molecules on Ru, Rh, Ir and NiAl, derived from measurements (three are those of functionals that match molecular beams, one of them RPBE), the mean absolute error was 0.41 eV (46% of the mean size) in rev-vdW-DF2, 0.50 (55%) in r²SCAN+rVV10, 0.35 (39%) in optB88-vdW and 0.16 (18%) in RPBE. On average rev-vdW-DF2 put the 7 from the gas 0.56 eV (77%) too low, the 5 splittings on the surface 0.29 eV (31%) too low and the 3 recombinations 0.28 eV (22%) too high. In rev-vdW-DF2, 29 differences between them of over 0.2 eV (0.87 on average) were 58% off, and 86% had the right sign. So rev-vdW-DF2 missed our pass mark (0.2 eV and 25%, with differences under 50% off and 85% right in sign). RPBE met it. Trends between faces are barely tested. No measured case had a halogen, a precursor or a large ligand, or was on Mo or a silicide.", "In all 26 whole reactions that were checked against tabulated enthalpies (of metal halides, carbonyls and RuO₄), all four methods put the way from the gaseous precursor to the film too far uphill, by a mean 1.6 to 1.9 eV a molecule (47% to 57% of the mean size). Their spread doesn't show this error, and how it's shared among the steps is unknown.", "A random 162 steps were searched again on PET-MAD alone, about three times as hard and from another seed. In rev-vdW-DF2 its top was over 0.1 eV lower (about 14% of a typical barrier) in 24, and that much higher in 11. Only 10 of the lower ones were converged saddles that lead to the products, and those were at most 0.5 eV lower.", "As a test of the program alone, VASP made r²SCAN+rVV10 single points on the same structures for 1099 steps of smaller fragments without spin. Its barriers differed from our DFT code's by a mean 0.004 eV (0.6% of their mean size), and by at most 0.03."], "outcome": "The top is a saddle that was converged on DFT's forces, with a negative curvature along its mode. DFT relaxations from its two sides gave the structures before and after it. Those could stop at 0.05 eV/Å, so either may be a shelf and no true minimum. The Mo–O distance is already 2.81 Å in the minimum before this saddle, which is past what counts as a bond. ", "top_above_the_reactants_eV": {"rev-vdW-DF2": 0.28, "r²SCAN+rVV10": 0.3, "optB88-vdW": 0.26, "RPBE": 0.19, "range": "0.11 eV, 43% of their mean size (0.04 eV without RPBE)"}, "reaction_energy_eV": {"rev-vdW-DF2": -0.4, "r²SCAN+rVV10": -0.45, "optB88-vdW": -0.42, "RPBE": -0.5, "range": "0.10 eV, 23% of their mean size (0.05 eV without RPBE)", "signs": "agree"}, "rates": {"about": "By transition-state theory, at kT/h over the highest in free energy of the top and the two sides, with no tunnelling, diffusion or count of equivalent paths. Where two fragments meet, a constant is per site, and is to be multiplied by both coverages. The adsorbate's atoms vibrate harmonically on a rigid slab, with imaginary modes and those under 50 cm⁻¹ raised to that, which understates the entropy of what is loosely bound.", "°C": [200, 300, 400], "forward": {"rev-vdW-DF2_zero_point_change_to_the_top_eV": -0.01, "rev-vdW-DF2_prefactor_over_the_top_at_300_°C_per_s": "4.5e+12", "log10_rate_constant_per_s": {"rev-vdW-DF2": [9.7, 10.2, 10.6], "r²SCAN+rVV10": [9.5, 10.1, 10.5], "optB88-vdW": [9.9, 10.4, 10.7], "RPBE": [10.6, 11.0, 11.3], "range": [1.1, 0.9, 0.8], "range_without_RPBE": [0.4, 0.3, 0.2]}}, "backward": {"rev-vdW-DF2_zero_point_change_to_the_top_eV": -0.01, "rev-vdW-DF2_prefactor_over_the_top_at_300_°C_per_s": "4.0e+12", "log10_rate_constant_per_s": {"rev-vdW-DF2": [5.4, 6.7, 7.6], "r²SCAN+rVV10": [4.7, 6.1, 7.0], "optB88-vdW": [5.4, 6.7, 7.6], "RPBE": [5.3, 6.6, 7.5], "range": [0.7, 0.6, 0.6], "range_without_RPBE": [0.7, 0.6, 0.6]}}}, "in_rev-vdW-DF2": {"apart": {"MoO2I*": "Mo to 4 Mo; I to 3 Mo; O to 3 Mo (×2)", "MoOI*": "Mo to 4 Mo; I to 3 Mo; O to 3 Mo", "O*": "O to 3 Mo"}, "along_the_path": {"before": {"eV_against_the_top_on_the_structures_mesh": -0.01, "parting_Mo1–O3_Å": 2.81, "bonded": "Mo to 4 Mo; I to 3 Mo; O to 3 Mo; O to 2 Mo"}, "top": {"eV_against_the_top_on_the_structures_mesh": 0.0, "parting_Mo1–O3_Å": 3.05, "bonded": "Mo to 4 Mo; I to 3 Mo; O to 3 Mo; O to 2 Mo"}, "after": {"eV_against_the_top_on_the_structures_mesh": -0.13, "parting_Mo1–O3_Å": 3.64, "bonded": "Mo to 4 Mo; I to 3 Mo; O to 3 Mo (×2)"}}, "at_the_top": {"bonds_to_the_slab_Å": {"Mo1–Mo(s)": [2.36, 2.61, 2.66, 3.05], "I2–Mo(s)": [2.85, 2.9, 3.03], "O3–Mo(s)": [2.04, 2.07, 2.08], "O4–Mo(s)": [2.07, 2.11]}, "own_bonds_Å": {"Mo1–I2": 3.18, "Mo1–O4": 1.98}, "bader_charge_e": -2.09, "bader_charges_e": {"Mo1": 0.5, "I2": -0.4, "O3": -1.1, "O4": -1.08}, "work_function_eV": {"clean": 4.84, "with_it": 4.36}, "d_band_centre_of_the_bonded_atoms_when_clean_eV": -0.21, "largest_move_of_a_slab_atom_Å": 0.17, "wavenumbers_cm-1": "44 56 61 95 117 213 309 314 356 386 463 507", "structure_Å": "Mo1 0.00 0.00 1.83; I2 -2.47 -1.91 2.41; O3 1.44 -2.64 1.30; O4 -0.39 1.93 1.58; Mo(s) -1.85 1.72 0.13; Mo(s) -1.01 -0.96 -0.07; Mo(s) 1.02 1.61 0.05; Mo(s) 1.84 -0.95 0.16; Mo(s) -2.65 -3.54 0.02; Mo(s) -3.75 -0.90 0.07; Mo(s) 0.04 -3.51 0.09; Mo(s) 2.81 -3.56 0.06"}}, "doubts": ["Some of these results are doubtful; see the notes after them."], "notes_on_the_results": {"doubts": ["MoO2I* is 0.47 eV higher in rev-vdW-DF2 in the lowest pose found with no bond past the usual limit.", "On a rigid slab the saddle has no imaginary mode, so its lowest one is left out of the rates."]}, "run_times": ["a search for a fragment's poses with the learned potential PET-MAD (68 atoms): 442 s on 16 vCPUs (AMD EPYC).", "a search for a step's saddles with the learned potential PET-MAD (68 atoms): 680 s on 16 vCPUs (AMD EPYC).", "rev-vdW-DF2 search for a saddle and its ends in our DFT code, with the learned potential PET-MAD choosing the steps, 4 runs (68 atoms): 261 to 1,158 s each on 16 vCPUs (AMD EPYC).", "rev-vdW-DF2 relaxation of a slab in our DFT code (64 atoms): 29 s on 16 vCPUs (AMD EPYC).", "rev-vdW-DF2 single point on a slab in our DFT code, with a search for lower electronic states, 3 runs (64 to 68 atoms): 19 to 377 s each on 16 vCPUs (AMD EPYC).", "r²SCAN+rVV10 single point on a slab in our DFT code, with a search for lower electronic states, 2 runs (64 to 68 atoms): 123 to 206 s each on 16 vCPUs (AMD EPYC).", "optB88-vdW single point on a slab in our DFT code, with a search for lower electronic states, 2 runs (64 to 68 atoms): 37 to 70 s each on 16 vCPUs (AMD EPYC).", "RPBE single point on a slab in our DFT code, with a search for lower electronic states, 2 runs (64 to 68 atoms): 32 to 57 s each on 16 vCPUs (AMD EPYC).", "searches for saddles and their ends with a learned potential, and not DFT (68 atoms): 25 s on one shared H100.", "rev-vdW-DF2 force constants of an adsorbate by finite differences in our DFT code (68 atoms): 305 s on 16 vCPUs (AMD EPYC)."]}